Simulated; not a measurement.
{"formula": "Ca3Al2Sn4", "space_group": "C2/m", "property": "Bader charges", "method": {"name": "r²SCAN, with Bader's analysis of the density", "program": "our DFT code", "known_error": "In our tests on over 100 crystals, our DFT code's and VASP's mean charges of an element differed by 0.01 e in the median, and by about 0.3 e at most, in perchlorates, where our DFT code's match a calculation with all the electrons."}, "notes": ["Sites are numbered by element in the order of the structure's list, and are given only where an element's atoms differ by 0.05 e or more.", "A Bader charge is not an oxidation state: in a salt it's usually smaller, and in an alloy it also counts how the atoms share the space.", "Our own script averages the atoms' charges, and gives any maximum of the density on a bond between two like atoms of a non-metal or metalloid to those atoms.", "Electrons between the atoms, as in an electride, count as an atom's unless the density has a maximum there.", "The values leave out spin–orbit coupling."], "values": {"mean_charges_e": {"Ca": 1.38, "Al": 0.97, "Sn": -1.52}, "charges_of_unlike_sites_e": {"Sn1": -1.86, "Sn2": -1.18}, "mean_basin_volumes_Å3": {"Ca": 15.8, "Al": 15.1, "Sn": 41.5}}, "structure": {"cell": {"a": 12.812, "b": 4.399, "c": 9.243, "beta": 110.82}, "sites": [["Ca", "2a", 0, 0, 0], ["Ca", "4i", 0.3833, 0, 0.3115], ["Al", "4i", 0.2917, 0, 0.639], ["Sn", "4i", 0.0895, 0, 0.3838], ["Sn", "4i", 0.2985, 0, 0.9422]], "relaxed_in": "r²SCAN", "starting_structure": "a calculated one from the Alexandria database"}, "ground_state": {"method": "r²SCAN", "program": "our DFT code", "energy_above_hull_meV_per_atom": 40, "magnetic_order": "none"}, "run_times": {"this_property": ["Our DFT code, r²SCAN single point with Bader charges (9 atoms, 400 k-points): 14 s on 16 vCPUs (AMD EPYC)."]}}